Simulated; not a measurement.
{"material": "Cu(111) on N-ended Ta₂N(0001) (ε-Fe₂N structure)", "family": "metal films on conducting carbides and nitrides", "design": {"metal": "Cu(111)", "substrate": "Ta2N(0001):N"}, "interface": "Cu(111) on N-ended Ta₂N(0001) (ε-Fe₂N structure)", "metal_structure": "fcc", "model": "A clean film on a clean face, at 0 K. It is strained to a common cell with at least six of its atoms to a layer, and never to a smaller one or a multiple of that, even where the two lattices match, so it usually meets the face at many different sites. The work of adhesion is the work to part them, or twice the metal's surface energy if that is less. The contact angle follows from it by the Young–Dupré equation.", "method": "r²SCAN+rVV10 with PAW at 450 eV, in the DFT code. The learned potential PET-MAD searched for the face's reconstruction and the film's placing, and DFT relaxed the lowest that it found, with the ceramic's lower half held and the film's outer layers rigid. There is no dipole correction. Each material's crystal and surface energy, and an insulator's band edges, were calculated once beforehand, and aren't among this design's timed runs.", "check_against_measurements": {"summary": "The work of adhesion was compared with published wetting, mostly read at second hand (Samsonov 1980, Xiao 1996, Nicholas 1998, Frage 2002, and others). Nearly all is of liquid drops, whose works were divided by 0.78, the median ratio of the liquids' measured tensions to the calculated surface energies. Only six pairs on these crystals were scored, too few for a verdict. Changes between Ag, Cu, Co and Ni on TiN were 0.89 J/m² off, against 1.68 for predicting none. The one change of substrate was 2.7 J/m² off, against a single doubtful angle for Co on ZrN, so the least change is supported only for a change of metal. On TiN and TiC, Ag, Cu, Co and Sn came out 0.5 to 1.2 J/m² too high. Pairs that reacted in the laboratory or were disputed were left out, though some are allowed here, such as Co on TiC. The angle was not scored, and the height is unchecked. Those six are all on the rock salt structure. Two that were found later, Cu on Mo₂C and Ag on Ti₂SnC, were missed by 0.1 and 0.2 J/m². The second was calculated to wet fully, so its value is just twice silver's surface energy. The other structures are unchecked, as are films of Sb, Bi and compounds.", "properties": {"work of adhesion": {"bar": "missed, with an error in a change of 1.30 J/m² where at most 0.45 was allowed, on 4 independent changes where 8 were needed", "least_change_taken_as_resolved": "1.5 J/m²"}}}, "warnings": ["This face's ending names its highest atoms, or an ionic crystal's highest cation, which needn't make up its whole outer plane."], "work_of_adhesion_J_per_m2": 1.98, "work_to_part_J_per_m2": 1.98, "work_to_part_before_sides_relax_J_per_m2": 2.31, "work_to_part_by_PET_MAD_J_per_m2": 1.79, "given_back_as_sides_relax_J_per_m2": {"film": 0.08, "ceramic": 0.25}, "contact_angle_degrees": 86, "metal_surface_energy_J_per_m2": 1.85, "ceramic_surface_energy_mean_of_both_faces_J_per_m2": 3.24, "first_layer_above_highest_ceramic_atom_angstrom": 1.56, "first_layer_to_nearest_ceramic_atom": {"Cu–Ta": {"least_angstrom": 2.82, "mean_angstrom": 2.94, "film_atoms": 13, "film_atoms_near_the_least": 12, "near_means_within_angstrom": 0.35}, "Cu–N": {"least_angstrom": 1.88, "mean_angstrom": 2.24, "film_atoms": 13, "film_atoms_near_the_least": 10, "near_means_within_angstrom": 0.35}}, "in_the_top_angstrom_of_a_cell_of_the_bare_face": "2 N and 3 Ta", "area_angstrom2": 72.4, "film_principal_strains": [0.0072, 0.0072], "angle_as_laid_between_film_shortest_in_plane_bond_and_face_shortest_repeat_degrees": 16.1, "k_mesh": [3, 3, 1], "crystals": ["Ta₂N is indexed in P-31m, with a = 5.279 Å, c = 4.921 Å, as DFT relaxed it. It started from the Materials Project's entry mp-1079438, which PET-MAD relaxed first."], "structure_relaxed_by_PET_MAD": {"cell_angstrom": [[-7.918, -4.572, 0.0], [0.0, -9.143, 0.0], [0.0, 0.0, 27.194]], "elements": ["Ta", "Ta", "Ta", "Ta", "Ta", "Ta", "Ta", "Ta", "Ta", "N", "N", "N", "Ta", "Ta", "Ta", "Ta", "Ta", "Ta", "Ta", "Ta", "Ta", "N", "N", "N", "N", "N", "N", "Ta", "Ta", "Ta", "Ta", "Ta", "Ta", "Ta", "Ta", "Ta", "N", "N", "N", "Ta", "Ta", "Ta", "Ta", "Ta", "Ta", "Ta", "Ta", "Ta", "N", "N", "N", "N", "N", "N", "Cu", "Cu", "Cu", "Cu", "Cu", "Cu", "Cu", "Cu", "Cu", "Cu", "Cu", "Cu", "Cu", "Cu", "Cu", "Cu", "Cu", "Cu", "Cu", "Cu", "Cu", "Cu", "Cu", "Cu", "Cu", "Cu", "Cu", "Cu", "Cu", "Cu", "Cu", "Cu", "Cu", "Cu", "Cu", "Cu", "Cu", "Cu", "Cu", "Cu", "Cu", "Cu", "Cu", "Cu", "Cu", "Cu", "Cu", "Cu", "Cu", "Cu", "Cu", "Cu"], "positions_angstrom": [[-3.557, -6.166, 5.5], [-0.917, -1.594, 5.5], [-6.196, -10.738, 5.5], [-0.918, -7.548, 5.501], [-6.197, -7.548, 5.501], [-3.558, -2.977, 5.501], [-3.436, -9.144, 5.504], [-0.796, -4.572, 5.504], [-6.075, -4.572, 5.504], [-7.918, -4.572, 6.625], [-5.278, -9.143, 6.625], [-2.639, -4.572, 6.625], [-4.405, -7.63, 7.87], [-1.766, -3.058, 7.87], [-7.045, -12.202, 7.87], [-1.766, -6.085, 7.87], [-7.045, -6.085, 7.87], [-4.405, -10.657, 7.87], [-1.748, -9.143, 7.868], [-7.027, -9.143, 7.868], [-4.387, -4.572, 7.868], [-2.64, -7.62, 9.115], [-0.0, -3.048, 9.115], [-5.279, -3.048, 9.115], [-5.279, -6.096, 9.115], [-2.64, -1.524, 9.115], [0.0, -6.096, 9.115], [-3.528, -6.11, 10.38], [-0.885, -1.535, 10.377], [-6.162, -10.679, 10.38], [-0.883, -7.61, 10.383], [-6.162, -7.616, 10.376], [-3.524, -3.044, 10.379], [-3.505, -9.149, 10.384], [-0.871, -4.574, 10.377], [-6.148, -4.572, 10.381], [-7.914, -13.712, 11.569], [-5.274, -9.154, 11.569], [-2.645, -4.575, 11.568], [-4.396, -7.628, 12.803], [-1.768, -3.046, 12.798], [-7.032, -12.193, 12.823], [-1.766, -6.108, 12.797], [-7.034, -6.1, 12.795], [-4.405, -10.682, 12.825], [-1.762, -9.147, 12.802], [-7.044, -9.159, 12.795], [-4.41, -4.572, 12.811], [-2.64, -7.629, 13.875], [-7.918, -7.628, 13.751], [-5.276, -3.065, 13.949], [-5.273, -6.113, 13.832], [-2.631, -10.668, 13.851], [-7.939, -10.672, 13.837], [-12.84, -15.433, 15.598], [-14.562, -17.237, 15.59], [-8.391, -14.308, 15.429], [-13.94, -19.683, 15.615], [-10.32, -16.069, 15.614], [-7.895, -16.819, 15.628], [-13.39, -13.089, 15.43], [-12.127, -17.828, 15.589], [-9.825, -18.502, 15.434], [-7.345, -10.154, 15.613], [-11.542, -20.32, 15.46], [-9.083, -11.923, 15.445], [-10.973, -13.682, 15.451], [-13.807, -14.365, 17.592], [-7.712, -11.584, 17.596], [-9.521, -13.321, 17.527], [-7.076, -14.047, 17.592], [-11.36, -15.041, 17.601], [-8.901, -15.756, 17.605], [-14.375, -21.073, 17.601], [-13.173, -16.836, 17.64], [-10.717, -17.517, 17.592], [-8.322, -18.239, 17.604], [-12.527, -19.3, 17.598], [-10.118, -10.853, 17.533], [-11.957, -12.608, 17.534], [-6.876, -8.745, 19.638], [-8.704, -10.503, 19.638], [-10.531, -12.261, 19.638], [-8.094, -12.965, 19.638], [-12.358, -14.02, 19.638], [-9.922, -14.723, 19.638], [-7.485, -15.426, 19.638], [-14.186, -15.778, 19.638], [-11.749, -16.481, 19.638], [-9.313, -17.185, 19.638], [-13.576, -18.24, 19.638], [-11.14, -18.943, 19.638], [-12.967, -20.701, 19.638], [-12.764, -15.426, 21.694], [-14.592, -17.185, 21.694], [-8.5, -14.371, 21.694], [-13.982, -19.646, 21.694], [-10.328, -16.13, 21.694], [-7.891, -16.833, 21.694], [-13.373, -12.965, 21.694], [-12.155, -17.888, 21.694], [-9.719, -18.591, 21.694], [-7.282, -10.151, 21.694], [-11.546, -20.35, 21.694], [-9.11, -11.91, 21.694], [-10.937, -13.668, 21.694]]}, "structure_relaxed_by_DFT": {"cell_angstrom": [[-7.918, -4.572, 0.0], [0.0, -9.143, 0.0], [0.0, 0.0, 27.194]], "elements": ["Ta", "Ta", "Ta", "Ta", "Ta", "Ta", "Ta", "Ta", "Ta", "N", "N", "N", "Ta", "Ta", "Ta", "Ta", "Ta", "Ta", "Ta", "Ta", "Ta", "N", "N", "N", "N", "N", "N", "Ta", "Ta", "Ta", "Ta", "Ta", "Ta", "Ta", "Ta", "Ta", "N", "N", "N", "Ta", "Ta", "Ta", "Ta", "Ta", "Ta", "Ta", "Ta", "Ta", "N", "N", "N", "N", "N", "N", "Cu", "Cu", "Cu", "Cu", "Cu", "Cu", "Cu", "Cu", "Cu", "Cu", "Cu", "Cu", "Cu", "Cu", "Cu", "Cu", "Cu", "Cu", "Cu", "Cu", "Cu", "Cu", "Cu", "Cu", "Cu", "Cu", "Cu", "Cu", "Cu", "Cu", "Cu", "Cu", "Cu", "Cu", "Cu", "Cu", "Cu", "Cu", "Cu", "Cu", "Cu", "Cu", "Cu", "Cu", "Cu", "Cu", "Cu", "Cu", "Cu", "Cu", "Cu", "Cu"], "positions_angstrom": [[-3.557, -6.166, 5.5], [-0.917, -1.594, 5.5], [-6.196, -10.738, 5.5], [-0.918, -7.548, 5.501], [-6.197, -7.548, 5.501], [-3.558, -2.977, 5.501], [-3.436, -9.144, 5.504], [-0.796, -4.572, 5.504], [-6.075, -4.572, 5.504], [-7.918, -4.572, 6.625], [-5.278, -9.143, 6.625], [-2.639, -4.572, 6.625], [-4.405, -7.63, 7.87], [-1.766, -3.058, 7.87], [-7.045, -12.202, 7.87], [-1.766, -6.085, 7.87], [-7.045, -6.085, 7.87], [-4.405, -10.657, 7.87], [-1.748, -9.143, 7.868], [-7.027, -9.143, 7.868], [-4.387, -4.572, 7.868], [-2.64, -7.62, 9.115], [-0.0, -3.048, 9.115], [-5.279, -3.048, 9.115], [-5.279, -6.096, 9.115], [-2.64, -1.524, 9.115], [0.0, -6.096, 9.115], [-3.527, -6.102, 10.364], [-0.886, -1.53, 10.363], [-6.161, -10.679, 10.367], [-0.882, -7.612, 10.366], [-6.162, -7.614, 10.365], [-3.528, -3.042, 10.365], [-3.512, -9.147, 10.368], [-0.874, -4.574, 10.362], [-6.151, -4.569, 10.365], [-7.915, -13.713, 11.541], [-5.279, -9.153, 11.544], [-2.646, -4.571, 11.54], [-4.388, -7.619, 12.782], [-1.763, -3.027, 12.771], [-7.027, -12.189, 12.793], [-1.765, -6.114, 12.777], [-7.018, -6.111, 12.768], [-4.403, -10.685, 12.798], [-1.769, -9.142, 12.781], [-7.06, -9.16, 12.773], [-4.414, -4.566, 12.785], [-2.64, -7.626, 13.845], [-7.921, -7.621, 13.722], [-5.279, -3.057, 13.92], [-5.276, -6.105, 13.793], [-2.633, -10.666, 13.814], [-7.933, -10.67, 13.8], [-12.828, -15.44, 15.562], [-14.559, -17.22, 15.549], [-8.39, -14.306, 15.389], [-13.941, -19.693, 15.571], [-10.307, -16.06, 15.568], [-7.894, -16.818, 15.597], [-13.394, -13.088, 15.378], [-12.139, -17.828, 15.561], [-9.825, -18.497, 15.398], [-7.356, -10.146, 15.571], [-11.547, -20.308, 15.391], [-9.079, -11.917, 15.366], [-10.979, -13.688, 15.374], [-13.809, -14.365, 17.537], [-7.712, -11.581, 17.529], [-9.532, -13.318, 17.456], [-7.071, -14.039, 17.536], [-11.362, -15.038, 17.532], [-8.899, -15.746, 17.547], [-14.376, -21.07, 17.546], [-13.176, -16.832, 17.578], [-10.721, -17.507, 17.54], [-8.325, -18.233, 17.548], [-12.528, -19.296, 17.533], [-10.11, -10.854, 17.461], [-11.958, -12.596, 17.457], [-6.878, -8.742, 19.568], [-8.705, -10.5, 19.568], [-10.533, -12.258, 19.568], [-8.096, -12.962, 19.568], [-12.36, -14.017, 19.568], [-9.924, -14.72, 19.568], [-7.487, -15.424, 19.568], [-14.187, -15.775, 19.568], [-11.751, -16.478, 19.568], [-9.314, -17.182, 19.568], [-13.578, -18.237, 19.568], [-11.142, -18.94, 19.568], [-12.969, -20.698, 19.568], [-12.766, -15.424, 21.624], [-14.593, -17.182, 21.624], [-8.502, -14.368, 21.624], [-13.984, -19.644, 21.624], [-10.33, -16.127, 21.624], [-7.893, -16.83, 21.624], [-13.375, -12.962, 21.624], [-12.157, -17.885, 21.624], [-9.72, -18.588, 21.624], [-7.284, -10.148, 21.624], [-11.548, -20.347, 21.624], [-9.111, -11.907, 21.624], [-10.939, -13.665, 21.624]]}, "run_times": ["search of a film's placings with PET-MAD (106 atoms): 55 s on 16 vCPUs (Intel Xeon).", "r²SCAN+rVV10 relaxation of a slab, 5 runs (52 to 106 atoms): 50 to 193 s each on 16 vCPUs (AMD EPYC)."]}